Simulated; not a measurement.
{"formula": "LaCuOTe", "space_group": "P4/nmm", "property": "pair of antisites", "of": {"defect": "two of Cu, La and Te on each other's sites", "charge": 0}, "method": {"name": "r²SCAN supercell, relaxed in a fixed cell", "program": "dft", "known_error": "It wasn't checked against measurement; in our tests larger cells changed it by up to 0.52 eV, and may change it by more where the two atoms aren't neighbours or leave their sites."}, "notes": ["Only the neutral defect was calculated, though in a crystal with a gap a charged one may cost less.", "The values leave out spin–orbit coupling.", "The remaining notes are on the crystal's structure and ground state.", "r²SCAN puts Cu's and Ag's filled d levels too high, so such a compound's gap is typically 0.6 to 1.1 eV too narrow, and can close.", "With spin–orbit coupling a gap in r²SCAN is usually too narrow, so it needn't be nearer the real one than the gap without."], "values": {"energy_to_exchange_two_nearby_atoms_eV": null}, "structure": {"origin_choice": 2, "cell": {"a": 4.178, "c": 9.376}, "sites": [["La", "2c", 0.25, 0.25, 0.3737], ["Cu", "2a", 0.75, 0.25, 0], ["O", "2b", 0.75, 0.25, 0.5], ["Te", "2c", 0.25, 0.25, 0.8266]], "relaxed_in": "r²SCAN", "starting_structure": "a calculated one from the Materials Project"}, "ground_state": {"method": "r²SCAN", "program": "dft", "energy_above_hull_meV_per_atom": 9, "magnetic_order": "none"}, "notes_on_the_results": {"notes": ["Its energy isn't settled. One Cu lies 6.5 Å away, about as far as the supercell reaches, yet its bond to one Cu, which is 4.2 Å from the defect, goes from 2.93 to 2.59 Å. So the distortion may be that of the defect and its copies together, and a lone one's may differ. In a supercell of 64 atoms that repeats every 11.8 Å, the calculation gave 4.89 eV for the exchange of Cu–Te (4.95 Å). A lone swap's energy in this crystal may be very different, so nothing here counts as a value. A learned potential (PET-OMat) gave DFT its first guess. Cu–Te (2.65 Å), Cu–La (4.08 Å) and La–Te (3.50 Å) don't count, since on relaxing one of the two atoms goes back to its own site. But the exchange of Cu–Te (2.65 Å) then leaves another defect, with an atom of Cu 1.4 Å from the nearest Cu site. That takes only about 0.8 eV, on the relaxation's k-points and with no further check, so the crystal may disorder more easily than its swap suggests."]}, "run_times": {"this_property": ["The learned potential PET-OMat, relaxations of a supercell with an antisite pair, 2 runs (64 atoms): 55 s (3 defect positions) and 2.2 min (4 defect positions) on 16 vCPUs (AMD EPYC).", "r²SCAN relaxation in a fixed cell, 9 runs (64 atoms, 9 k-points): from 76 s (spin-polarised, 7 steps) to 4.7 min (32 steps) on 16 vCPUs, summing to 23 min.", "r²SCAN single point, 16 runs (64 atoms): from 46 s to 98 s (both of those: 9 k-points, spin-polarised) on 16 vCPUs, summing to 17 min.", "r²SCAN single point (8 atoms, 72 k-points): 9 s on 4 vCPUs (AMD EPYC).", "r²SCAN single point (8 atoms, 128 k-points): 7 s on 4 vCPUs (Intel Xeon).", "Together these used 12 vCPU-hours.", "Its runs, timed or not, include those on the perfect crystal."]}}